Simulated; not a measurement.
{"formula": "TiFeB3", "space_group": "Cmcm", "property": "electric field gradients and quadrupole couplings", "method": {"name": "r²SCAN", "program": "dft", "known_error": "In our tests on 74 crystals, none a known magnet or with a U, 83 quadrupole couplings lay typically 10% from the measured ones, but small ones can be far off, and in four salts with nearly degenerate d orbitals Fe's Mössbauer splittings were mostly 1.6 to 3 times too large."}, "notes": ["The gradients are for atoms at rest. Vzz is the tensor's principal value of largest size. A coupling is the size of eQVzz/h, for the isotope's tabulated quadrupole moment Q (Stone, IAEA, INDC(NDS)-0833, 2021). A site's number counts its element's sites in the structure's order.", "The remaining notes are on the crystal's structure and ground state.", "r²SCAN puts the magnetic metals Cr, Fe and Co too low in energy beside many of their compounds, so one that has been made can seem unstable, most of all where that element is among its competing phases.", "r²SCAN can give a metal moments that are too large, or that the real one lacks, and can choose the wrong order."], "caution": "Some of these results are doubtful; see the notes after them.", "structure": {"cell": {"a": 3.132, "b": 17.866, "c": 2.992}, "sites": [["Ti", "4c", 0, 0.0742, 0.25], ["Fe", "4c", 0, 0.7941, 0.25], ["B", "4c", 0, 0.3769, 0.25], ["B", "4c", 0, 0.4753, 0.25], ["B", "4c", 0, 0.6754, 0.25]], "relaxed_in": "r²SCAN", "starting_structure": "a calculated one from the Alexandria database"}, "values": {"sites": {"Ti": {"Vzz_1e21_V_per_m2": -1.59, "asymmetry": 0.63, "isotope": "49Ti", "quadrupole_coupling_size_MHz": 9.47, "highest_NQR_line_MHz": 1.94}, "Fe": {"Vzz_1e21_V_per_m2": -5.35, "asymmetry": 0.27}, "B1": {"Vzz_1e21_V_per_m2": -0.35, "asymmetry": 0.19, "Vzz_axis": "along c", "isotope": "11B", "quadrupole_coupling_size_MHz": 0.345, "highest_NQR_line_MHz": 0.174}, "B2": {"Vzz_1e21_V_per_m2": 0.23, "asymmetry": 0.31, "isotope": "11B", "quadrupole_coupling_size_MHz": 0.228, "highest_NQR_line_MHz": 0.116}, "B3": {"Vzz_1e21_V_per_m2": 0.53, "asymmetry": 0.2, "isotope": "11B", "quadrupole_coupling_size_MHz": 0.52, "highest_NQR_line_MHz": 0.262}}}, "ground_state": {"method": "r²SCAN", "program": "dft", "energy_above_hull_meV_per_atom": 44, "magnetic_order": "antiferromagnetic"}, "notes_on_the_results": {"notes": ["By Löwdin's projections, B1's p orbital along the axis of Vzz holds 0.90 electrons, and the two across it 0.91 each on average; B2's p orbital along the axis of Vzz holds 0.93 electrons, and the two across it 0.87 each on average; B3's p orbital along the axis of Vzz holds 0.92 electrons, and the two across it 0.92 each on average. These counts move charge from anions to cations, so they compare only between sites with like neighbours, and to about 0.03 electron. In our tests an imbalance of under 0.2 electron followed the gradient poorly.", "At Ti and Fe, a coarser mesh of k-points may change the gradient by up to a quarter, or by 0.04 × 10²¹ V/m² where it is small.", "The gradients are those of the magnetic state, whose order, uneven filling of the orbitals or slight distortion can give a site a gradient or an asymmetry that the structure's symmetry forbids. Where it makes a site's atoms differ, the largest is given. Vzz runs from −0.35 to −0.14 at B1, from −0.17 to +0.23 at B2, from +0.33 to +0.53 at B3, from −1.59 to −1.44 at Ti and from −5.35 to −4.57 at Fe. An NQR line leaves out the hyperfine field of that order, which would split it.", "The remaining notes are on the crystal's structure and ground state.", "A non-collinear magnetic order, of which none was calculated, is likely to be lower.", "In its magnetic order, a distortion shifts atoms by up to 0.06 Å, which is averaged out in the structure that is given."]}, "run_times": {"this_property": ["r²SCAN single point with electric field gradients, 2 runs (40 atoms, spin-polarised): 89 s (168 k-points) and 2.5 min (312 k-points) on 16 vCPUs (AMD EPYC).", "r²SCAN single point (40 atoms, 360 k-points, spin-polarised): 3.8 min on 16 vCPUs (AMD EPYC).", "Together these used 2.1 vCPU-hours."]}}